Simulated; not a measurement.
{"material": "amorphous SiO₂/largely crystalline HfO₂ with an oxide layer of 75% Ra and 25% Y", "family": "dipole layers between amorphous silica and largely crystalline hafnia", "design": {"dopant": "Ra", "codopant": "Y", "share": 25}, "added_cations_1e14_per_cm2": {"Ra": 5.44, "Y": 1.81}, "method": "Learned potentials made this structure. NEP89 quenched the two films, and PET-MAD relaxed them, and then, with every mass set to 25 u, melted the middle of the stack at 5000 K, held it at 3200 K for 4.5 ps, cooled it to 1400 K in 9 ps and then to 100 K, and relaxed it. r²SCAN at 500 eV (PAW, Γ point, dipole correction) then relaxed it for up to 12 steps, towards 0.12 eV/Å. Atoms tagged 0 stayed where the potentials put them, and those tagged 2 moved as one body. The undoped stacks' and crystalline oxides' values were calculated beforehand in the DFT code, with the same PAW files. A threshold shift is the vacuum step of a blank, which is the same stack with a layer of HfO₂, less this stack's.", "check_against_measurements": "This method missed its check: for six elements, differences between mean shifts were 0.32 V off, where 0.25 was allowed and predicting no change gives 0.44. That supports a large change's direction, and not its size. The other quantities are unchecked. No measured shift was compared for Ra. Measured with Y alone, in other stacks: −0.14 V for 0.1 nm of its oxide, and −0.22 V for 0.7 nm (Zheng et al., IEEE Transactions on Electron Devices, 2022).", "limits": "There is no silicon channel, gate metal or fixed charge, and the layer was put at the interface by hand. The potentials have no explicit long-range electrostatics. PET-MAD's energies favour large dipoles more than r²SCAN's do, so it probably exaggerates differences between layers. The slab's free faces can set its gap. The melt's height is fixed by an assumed volume for each oxide, which the added thickness mostly repeats.", "note": "This is one small glass. Its step scatters from glass to glass by 0.6 to 1.2 V, depending on the layer, so only the mean of many is a prediction. A state's shares are as the DFT code divides it among the atoms, and another division would give other shares.", "zero_of_the_shifts": "The blank only adds HfO₂ to HfO₂, which should shift nothing, yet its vacuum step lies 0.26 ± 0.05 V from that of the stack with no layer, for an unknown cause. So the zero of these shifts is unsure by about that much, and those from the blank were mostly more negative than the measured ones.", "threshold_shift_of_all_cells_V": {"mean": -0.952, "standard_error": 0.089, "cells": 128, "mean_from_the_stack_with_no_layer": -0.687}, "r2SCAN": {"vacuum_step_hafnia_less_silica_eV": -0.327, "slab_gap_eV": 3.539, "highest_filled_state_shares": {"Si": 0.0, "O": 0.93, "Hf": 0.02, "Y": 0.02, "Ra": 0.02}, "lowest_empty_state_shares": {"Si": 0.2, "O": 0.65, "Hf": 0.01, "Y": 0.02, "Ra": 0.13}, "threshold_shift_V": -1.069, "largest_force_left_eV_per_angstrom": 0.377, "dopants": {"Ra": {"effective_coordination_number": 4.9, "oxygen_bond_angstrom": 2.742, "share_of_its_oxygens_on_Si": 0.36, "share_of_its_oxygens_on_Hf": 0.68}, "Y": {"effective_coordination_number": 4.74, "oxygen_bond_angstrom": 2.239, "share_of_its_oxygens_on_Si": 0.11, "share_of_its_oxygens_on_Hf": 0.78}}, "Si_O_Si_bridges": 44, "oxygens_on_one_Si": 8, "O_O_bonds": 0}, "structure_from_the_learned_potentials": {"cell_angstrom": [10.5, 10.5, 30.0], "elements": "Si O O Si O O O O O O O O O O Si O O O O Si O Si O Si O O O Si O O Si O Si Si O O O O O Si O O Si Si Si Si Si O O O O O O Si Si O O O Si Si Si Si O O O O O O Si Si O O O O Hf O O Hf Hf O O Hf O O O O O Hf Hf O O Hf Hf O O Hf O O O O O Hf O O O Hf Hf Hf O O Hf O O O Hf O O O O O O O O Hf O Hf Hf Hf Hf O O O O O O O O Hf Hf Hf Hf O O O Y Ra O Ra O O O O O Ra Ra Y Ra O O O Ra", "tags": "10011111001101001000000010101101100110010001010000011001001111001111100122122122222111111222112121112121222112121222112211221121211122121222111111111111111111111", "positions_angstrom": [[5.51, 5.304, 10.023], [6.033, 1.217, 6.399], [3.886, 8.082, 8.714], [3.372, 4.819, 12.03], [4.652, 8.479, 12.68], [10.042, 3.692, 13.501], [0.031, 0.648, 9.345], [6.692, 4.494, 10.677], [4.447, 2.524, 8.125], [1.002, 2.716, 5.362], [3.383, 7.435, 14.763], [9.792, 9.276, 12.422], [8.086, 0.843, 8.084], [1.372, 7.757, 9.822], [3.244, 1.565, 8.655], [6.092, 9.52, 7.931], [1.899, 4.102, 12.054], [9.304, 9.105, 8.133], [6.905, 5.936, 6.127], [1.547, 9.244, 5.966], [5.449, 5.414, 8.378], [9.769, 4.477, 8.594], [0.288, 3.91, 7.494], [2.596, 6.413, 6.088], [0.058, 8.212, 14.63], [10.462, 9.365, 5.686], [8.352, 10.161, 10.387], [6.982, 0.121, 7.101], [1.699, 2.196, 13.924], [4.022, 4.752, 10.532], [2.14, 1.703, 5.976], [0.4, 1.999, 11.652], [5.688, 8.261, 11.44], [4.805, 9.402, 8.902], [7.857, 9.764, 6.032], [9.889, 3.122, 9.557], [3.093, 6.395, 12.337], [8.753, 5.523, 7.904], [1.642, 5.239, 5.49], [3.286, 7.723, 13.21], [5.622, 3.816, 6.226], [9.032, 7.354, 6.07], [8.516, 5.862, 6.34], [8.623, 8.905, 11.34], [4.952, 2.414, 6.574], [0.423, 8.272, 13.052], [9.152, 8.893, 6.498], [4.192, 6.049, 6.069], [2.104, 0.169, 5.424], [2.278, 7.878, 5.384], [9.487, 4.816, 5.479], [2.286, 1.958, 9.959], [0.322, 6.899, 12.138], [5.515, 5.344, 6.742], [2.284, 7.912, 8.466], [5.309, 9.498, 10.44], [2.138, 6.531, 7.644], [2.01, 1.713, 7.613], [9.112, 10.475, 8.986], [0.127, 6.917, 10.472], [0.864, 3.071, 12.839], [0.548, 2.022, 10.044], [3.814, 0.082, 8.492], [1.738, 9.137, 7.569], [10.436, 5.503, 9.756], [9.172, 7.669, 10.442], [5.598, 6.863, 10.677], [8.179, 9.475, 15.434], [9.508, 8.688, 15.867], [0.465, 4.179, 5.904], [3.65, 2.209, 5.627], [7.21, 8.461, 12.025], [7.421, 10.087, 24.572], [2.173, 3.076, 24.589], [7.743, 8.077, 20.501], [2.174, 10.08, 24.577], [4.617, 6.572, 24.638], [2.622, 8.312, 20.565], [6.046, 3.076, 23.098], [9.861, 3.079, 24.635], [7.421, 3.083, 24.565], [0.801, 10.081, 23.105], [9.862, 6.583, 24.629], [1.04, 2.976, 20.983], [8.965, 7.312, 16.518], [9.292, 8.862, 19.65], [4.008, 1.297, 18.893], [5.019, 3.119, 19.22], [7.606, 4.867, 20.59], [2.173, 6.583, 24.588], [4.617, 3.07, 24.633], [0.803, 3.082, 23.114], [2.438, 4.854, 20.491], [3.596, 3.08, 20.71], [10.186, 4.83, 22.82], [5.193, 10.182, 19.317], [2.21, 8.328, 22.626], [1.28, 4.432, 18.881], [6.677, 10.076, 20.774], [6.535, 1.493, 18.846], [7.458, 8.33, 22.62], [5.854, 1.288, 16.486], [10.184, 8.332, 22.814], [8.836, 6.361, 20.408], [2.212, 4.833, 22.632], [8.716, 8.331, 24.202], [3.465, 1.323, 24.211], [7.719, 1.506, 20.462], [1.194, 6.586, 20.946], [7.459, 4.838, 22.616], [2.518, 1.341, 20.518], [4.616, 10.073, 24.636], [6.82, 7.81, 18.756], [9.862, 10.081, 24.628], [8.712, 1.331, 24.2], [7.456, 1.331, 22.614], [8.844, 3.298, 20.376], [3.703, 10.167, 20.827], [10.185, 1.334, 22.816], [4.93, 1.324, 22.814], [5.319, 3.129, 17.131], [3.929, 4.807, 18.87], [4.935, 4.827, 22.823], [3.465, 8.322, 24.211], [6.306, 3.071, 20.926], [5.073, 6.557, 19.096], [8.713, 4.83, 24.203], [0.182, 10.06, 19.029], [6.047, 10.076, 23.103], [1.084, 10.152, 20.913], [4.21, 8.448, 19.134], [10.436, 9.6, 16.901], [2.209, 1.335, 22.626], [4.933, 8.324, 22.82], [6.566, 4.807, 18.853], [7.423, 6.582, 24.582], [1.296, 1.354, 18.786], [0.804, 6.581, 23.111], [6.052, 6.577, 23.108], [3.468, 4.824, 24.216], [10.461, 2.912, 19.136], [6.88, 5.672, 15.464], [6.284, 6.532, 20.974], [9.46, 3.534, 17.484], [7.403, 4.135, 16.818], [3.804, 4.927, 15.733], [7.375, 2.22, 15.645], [9.867, 1.597, 15.387], [4.878, 6.841, 17.122], [4.466, 0.916, 15.215], [5.656, 9.906, 17.292], [4.295, 4.129, 13.156], [3.65, 6.546, 20.622], [3.028, 9.325, 16.471], [10.479, 6.556, 18.431], [6.776, 7.802, 16.49], [7.913, 5.099, 12.878], [1.613, 8.595, 18.83], [1.99, 8.746, 12.934], [9.288, 1.062, 19.328], [3.943, 1.482, 12.803]]}, "structure_after_r2SCAN": {"cell_angstrom": [10.5, 10.5, 30.0], "elements": "Si O O Si O O O O O O O O O O Si O O O O Si O Si O Si O O O Si O O Si O Si Si O O O O O Si O O Si Si Si Si Si O O O O O O Si Si O O O Si Si Si Si O O O O O O Si Si O O O O Hf O O Hf Hf O O Hf O O O O O Hf Hf O O Hf Hf O O Hf O O O O O Hf O O O Hf Hf Hf O O Hf O O O Hf O O O O O O O O Hf O Hf Hf Hf Hf O O O O O O O O Hf Hf Hf Hf O O O Y Ra O Ra O O O O O Ra Ra Y Ra O O O Ra", "tags": "10011111001101001000000010101101100110010001010000011001001111001111100122122122222111111222112121112121222112121222112211221121211122121222111111111111111111111", "positions_angstrom": [[5.764, 5.258, 9.985], [6.033, 1.217, 6.399], [3.886, 8.082, 8.714], [3.687, 4.575, 12.035], [4.715, 8.27, 12.644], [10.675, 3.561, 13.727], [0.04, 0.658, 9.327], [7.076, 4.496, 10.395], [4.447, 2.524, 8.125], [1.002, 2.716, 5.362], [3.67, 7.09, 14.828], [9.973, 9.154, 12.341], [8.086, 0.843, 8.084], [1.383, 7.77, 9.813], [3.244, 1.565, 8.655], [6.092, 9.52, 7.931], [2.248, 3.806, 11.938], [9.304, 9.105, 8.133], [6.905, 5.936, 6.127], [1.547, 9.244, 5.966], [5.449, 5.414, 8.378], [9.769, 4.477, 8.594], [0.288, 3.91, 7.494], [2.596, 6.413, 6.088], [-0.103, 7.852, 14.5], [10.462, 9.365, 5.686], [8.42, 10.143, 10.412], [6.982, 0.121, 7.101], [2.129, 1.799, 13.704], [4.382, 4.586, 10.565], [2.14, 1.703, 5.976], [0.404, 2.002, 11.665], [5.78, 8.173, 11.43], [4.805, 9.402, 8.902], [7.857, 9.764, 6.032], [9.906, 3.115, 9.556], [3.27, 6.121, 12.359], [8.753, 5.523, 7.904], [1.642, 5.239, 5.49], [3.444, 7.416, 13.289], [5.622, 3.816, 6.226], [9.032, 7.354, 6.07], [8.516, 5.862, 6.34], [8.712, 8.852, 11.335], [4.952, 2.414, 6.574], [0.492, 8.039, 13.025], [9.152, 8.893, 6.498], [4.192, 6.049, 6.069], [2.104, 0.169, 5.424], [2.278, 7.878, 5.384], [9.487, 4.816, 5.479], [2.297, 1.916, 9.953], [0.366, 6.716, 12.056], [5.515, 5.344, 6.742], [2.284, 7.912, 8.466], [5.333, 9.432, 10.441], [2.138, 6.531, 7.644], [2.01, 1.713, 7.613], [9.125, 10.478, 8.99], [0.154, 6.88, 10.427], [1.269, 2.84, 12.828], [0.567, 2.016, 10.063], [3.814, 0.082, 8.492], [1.738, 9.137, 7.569], [10.521, 5.49, 9.671], [9.202, 7.626, 10.394], [5.784, 6.811, 10.615], [8.313, 9.489, 15.38], [9.538, 8.484, 15.788], [0.465, 4.179, 5.904], [3.65, 2.209, 5.627], [7.285, 8.484, 12.034], [7.852, 9.158, 24.212], [2.604, 2.146, 24.23], [8.084, 7.196, 20.154], [2.604, 9.151, 24.218], [5.048, 5.644, 24.279], [2.885, 7.371, 20.116], [6.477, 2.147, 22.738], [10.292, 2.15, 24.276], [7.852, 2.154, 24.206], [1.232, 9.152, 22.746], [10.293, 5.654, 24.27], [1.45, 2.116, 20.642], [8.963, 7.202, 16.535], [9.594, 8.09, 19.391], [4.355, 0.31, 18.532], [5.407, 2.121, 18.811], [8.017, 3.931, 20.215], [2.604, 5.654, 24.228], [5.048, 2.141, 24.274], [1.234, 2.153, 22.755], [2.796, 3.91, 20.109], [3.986, 2.128, 20.339], [10.617, 3.901, 22.46], [5.585, 9.094, 18.904], [2.64, 7.399, 22.266], [1.617, 3.583, 18.504], [7.007, 9.163, 20.498], [6.906, 0.47, 18.499], [7.889, 7.401, 22.261], [6.592, 0.377, 15.946], [10.615, 7.403, 22.454], [9.126, 5.474, 19.812], [2.643, 3.904, 22.273], [9.147, 7.402, 23.843], [3.896, 0.394, 23.851], [8.05, 0.559, 20.114], [1.537, 5.684, 20.556], [7.89, 3.909, 22.257], [2.952, 0.391, 20.139], [5.047, 9.144, 24.276], [6.908, 7.252, 18.553], [10.293, 9.152, 24.269], [9.143, 0.402, 23.84], [7.887, 0.402, 22.254], [9.241, 2.367, 20.209], [4.085, 9.163, 20.416], [10.616, 0.405, 22.456], [5.36, 0.395, 22.454], [5.741, 2.147, 16.76], [4.274, 3.847, 18.558], [5.366, 3.898, 22.463], [3.896, 7.394, 23.852], [6.688, 2.118, 20.558], [5.416, 5.606, 18.855], [9.144, 3.901, 23.843], [0.499, 9.244, 18.743], [6.478, 9.147, 22.744], [1.477, 9.238, 20.576], [4.395, 7.446, 18.639], [10.687, 9.273, 16.635], [2.64, 0.406, 22.266], [5.364, 7.395, 22.461], [6.883, 3.863, 18.571], [7.854, 5.653, 24.222], [1.66, 0.522, 18.463], [1.234, 5.652, 22.751], [6.483, 5.648, 22.748], [3.899, 3.895, 23.856], [10.782, 2.081, 18.883], [7.552, 5.182, 15.098], [6.67, 5.593, 20.633], [9.654, 2.885, 17.358], [7.619, 3.51, 16.44], [3.778, 4.107, 15.694], [7.807, 1.8, 15.111], [10.284, 1.213, 15.191], [5.475, 5.588, 16.868], [5.202, 0.213, 14.679], [5.834, 9.092, 16.829], [4.607, 3.843, 13.12], [3.986, 5.623, 20.312], [3.193, 9.306, 16.243], [10.75, 5.704, 17.823], [6.82, 7.067, 16.148], [8.364, 4.504, 12.717], [1.848, 7.766, 18.391], [2.084, 8.408, 13.097], [9.646, 0.261, 18.995], [4.361, 1.154, 12.509]]}, "run_times": ["melt and quench of 2 cells with the learned potential PET-MAD, 64 runs (161 atoms): 4,298 to 8,013 s each on 4 vCPUs (AMD EPYC).", "r²SCAN relaxation, 128 runs (161 atoms): 317 to 2,439 s each on 16 vCPUs (AMD EPYC, Intel Xeon).", "HSE06 single point, 4 runs (161 atoms): 705 to 939 s each on 16 vCPUs (AMD EPYC, Intel Xeon)."]}